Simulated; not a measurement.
{"formula": "Ni4Rh4Ga", "space_group": "I4/mmm", "property": "plasma frequency and Fermi velocity", "method": {"name": "r²SCAN", "program": "The DFT code and BoltzTraP2 26.3.1", "known_error": "In our tests on 28 metals, its plasma frequencies missed the measured ones by 13% in the median and were mostly too high, most of all in the magnets Fe and FeSn, at 1.7 and 2.6 times the measured."}, "notes": ["BoltzTraP2 interpolated the bands from 2948 irreducible k-points. The sums over the Fermi surface are at 300 K, without spin–orbit coupling. The plasma frequency is Drude's, unscreened. All electrons are taken to have one mean free path λ, which isn't calculated. Correlations that make electrons heavier are left out.", "These are the figures of the magnetic order that is given, and can change much with that order.", "The remaining notes are on the crystal's structure and ground state.", "r²SCAN can give a metal moments that are too large, or that the real one lacks, and can choose the wrong order."], "caution": "The crystal's structure or ground state is in some doubt; see the notes after the results.", "values": {"plasma_frequency_eV": 4.46, "rms_fermi_velocity_1e5_m_per_s": 2.76, "resistivity_times_mean_free_path_1e-16_ohm_m2": 8.15, "lowest_plasma_frequency_eV": 4.27, "highest_plasma_frequency_eV": 4.81, "resistivity_times_mean_free_path_along_best_axis_1e-16_ohm_m2": 6.79, "resistivity_times_mean_free_path_along_worst_axis_1e-16_ohm_m2": 9.06, "spin_polarisation_of_current_percent": 41}, "structure": {"cell": {"a": 7.736, "c": 3.732}, "sites": [["Ni", "8h", 0.332, 0.332, 0], ["Rh", "8i", 0.3271, 0, 0], ["Ga", "2a", 0, 0, 0]], "relaxed_in": "r²SCAN", "starting_structure": "a calculated one from the Alexandria database"}, "ground_state": {"method": "r²SCAN", "program": "dft", "energy_above_hull_meV_per_atom": 87, "magnetic_order": "ferromagnetic", "kind_of_order_is_decided_in_this_method": false}, "notes_on_the_results": {"notes": ["The plasma frequency is 4.27 eV in the ab plane and 4.81 along c, with a root mean square of 4.46.", "The resistivity times λ is 9.06 × 10⁻¹⁶ Ω m² in the ab plane and 6.79 along c, with a harmonic mean of 8.15.", "The mean plasma frequency is 3.74 eV for the majority spin and 2.42 eV for the minority spin, which add in squares. In these sums the two spins have 0.49 and 0.75 states per eV and atom, with root-mean-square velocities of 3.70 and 1.92 × 10⁵ m/s. With one relaxation time, the current's spin polarisation is 41%, in favour of the majority spin.", "The remaining notes are on the crystal's structure and ground state.", "The magnetic order is undecided, since the lowest states are too close to rank with confidence."]}, "run_times": {"this_property": ["r²SCAN single point with band energies, 17 runs (9 atoms, 1,296 k-points, spin-polarised): from 20 s (bands at 78 k-points) to 53 s (bands at 210 k-points) on 16 vCPUs, summing to 8.3 min.", "BoltzTraP2, band interpolation and Boltzmann transport, 5 runs (9 atoms): from 16 s (23 bands, 78 irreducible k-points) to 80 s (24 bands, 2,948 irreducible k-points) on 4 vCPUs (Intel Xeon), summing to 2.5 min.", "Together these used 2.4 vCPU-hours."]}}